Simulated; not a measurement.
{"formula": "CsAgAl2Cl8", "space_group": "P-3", "property": "electric field gradients and quadrupole couplings", "method": {"name": "r²SCAN+rVV10", "program": "dft", "known_error": "In our tests on 74 crystals, 83 quadrupole couplings of various elements lay typically 10% from the measured ones, and within 25% four times in five, though small ones can be far off."}, "notes": ["The gradients are for atoms at rest. Vzz is the tensor's principal value of largest size. A coupling is the size of eQVzz/h, for the isotope's tabulated quadrupole moment Q (Stone, IAEA, INDC(NDS)-0833, 2021). A site's number counts its element's sites in the structure's order.", "The remaining notes are on the crystal's structure and ground state.", "r²SCAN+rVV10 puts Cu's and Ag's filled d levels too high, so such a compound's gap is typically 1 to 2 eV too narrow, and can close."], "structure": {"cell": {"a": 6.364, "c": 9.22}, "sites": [["Cs", "1a", 0, 0, 0], ["Ag", "1b", 0, 0, 0.5], ["Al", "2d", "1/3", "2/3", 0.2525], ["Cl", "2d", "1/3", "2/3", 0.0197], ["Cl", "6g", 0.0074, 0.3492, 0.3234]], "relaxed_in": "r²SCAN+rVV10", "starting_structure": "a calculated one from the Alexandria database"}, "values": {"sites": {"Cs": {"Vzz_1e21_V_per_m2": 1.43, "asymmetry": 0.0, "isotope": "133Cs", "quadrupole_coupling_size_MHz": 0.119, "highest_NQR_line_MHz": 0.025}, "Ag": {"Vzz_1e21_V_per_m2": -0.58, "asymmetry": 0.0}, "Al": {"Vzz_1e21_V_per_m2": 0.061, "asymmetry": 0.0, "isotope": "27Al", "quadrupole_coupling_size_MHz": 0.216, "highest_NQR_line_MHz": 0.065}, "Cl1": {"Vzz_1e21_V_per_m2": 11.0, "asymmetry": 0.0, "Vzz_axis": "along c (towards a neighbouring Al)", "isotope": "35Cl", "quadrupole_coupling_size_MHz": 21.8, "highest_NQR_line_MHz": 10.9}, "Cl2": {"Vzz_1e21_V_per_m2": 11.7, "asymmetry": 0.23, "Vzz_axis": "towards a neighbouring Al", "isotope": "35Cl", "quadrupole_coupling_size_MHz": 23.1, "highest_NQR_line_MHz": 11.6}}}, "ground_state": {"method": "r²SCAN+rVV10", "program": "dft", "energy_above_hull_meV_per_atom": 0, "magnetic_order": "none"}, "notes_on_the_results": {"notes": ["By Löwdin's projections, Cl1's p orbital along the axis of Vzz holds 1.69 electrons, and the two across it 1.87 each on average; Cl2's p orbital along the axis of Vzz holds 1.69 electrons, and the two across it 1.89 each on average. These counts move charge from anions to cations, so they compare only between sites with like neighbours, and to about 0.03 electron. In our tests an imbalance of under 0.2 electron followed the gradient poorly."]}, "run_times": {"this_property": ["r²SCAN+rVV10 single point with electric field gradients (12 atoms, 150 k-points): 9 s on 16 vCPUs (Intel Xeon).", "r²SCAN+rVV10 single point (12 atoms, 150 k-points): 9 s on 16 vCPUs (Intel Xeon).", "Together these used 4.8 vCPU-minutes."]}}